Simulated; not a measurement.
{"series": "ZrO2 with n Si on cation sites, in a cell of 32 formula units, as a (001) film at -2% strain", "what_changes": "the number n", "about": "These values are gathered from the members' own records, and the series may have further members that aren't given here. A pair of members is compared in the methods that have both. The methods disagree on it if two put it in opposite orders, each by more than any stated margin, and it's otherwise too close to tell if one is within that margin. Signs are counted likewise. A percentage is null where the mean size is within the margin. Agreement between methods doesn't show that they're right.", "quantities": [{"quantity": "the monoclinic (P2₁/c) phase's energy over that of the polar phase in the film's named orientation, in meV per formula unit"}, {"quantity": "the tetragonal (P4₂/nmc) phase's energy over that of the polar phase in the film's named orientation, in meV per formula unit"}, {"quantity": "the best-oriented polar phase's energy over that of the polar phase in the film's named orientation, in meV per formula unit"}, {"quantity": "the polar phase's gap, in eV", "methods_and_checks": ["DFT, from structures that the learned potential PET-MAD proposed. Each semilocal functional has its own relaxations, and any other method is a single point on those of r²SCAN+rVV10. A film is a bulk cell, strained from its own composition's stress-free polar phase. The gap counts a defect's level. The nearest checks against measurements follow. The HSE06 gap, against a film of Hf0.5Zr0.5O2: 6% too high on 1 value (mark 10%). This met our marks."], "agreement": {"margin": 0.03, "all methods": {"on_each_pair's_order": {"agree": 1, "disagree": 0}}}}, {"quantity": "the barrier to uniform reversal by the tetragonal structure, in meV per formula unit"}, {"quantity": "the barrier to uniform reversal across the cation planes, in meV per formula unit"}, {"quantity": "the barrier on the lowest free path found, in meV per formula unit"}, {"quantity": "the polarisation that reverses by the tetragonal structure, in μC/cm²", "methods_and_checks": ["DFT, from structures that the learned potential PET-MAD proposed. Each semilocal functional has its own relaxations, and any other method is a single point on those of r²SCAN+rVV10. A film is a bulk cell, strained from its own composition's stress-free polar phase. The nearest checks against measurements follow, for r²SCAN+rVV10. The polarisation by the tetragonal route, against spontaneous ones inferred from Y-doped HfO2 films: 12% off on 3 values (mark 20%). This met our marks. That polarisation, against √3 times the remanent one of (111) HfO2 films with Ce, Y or Zr: 2.1 times as large on 5 values (mark 20%); the changes are 46% off; 2 of 2 go the right way. This missed our marks. A remanent value counts only the part of a film that is polar and switches."], "agreement": {"margin": 0.3, "all methods": {"on_each_pair's_order": {"agree": 1, "disagree": 0}}}}, {"quantity": "the polarisation that reverses across the cation planes, in μC/cm²", "methods_and_checks": ["DFT, from structures that the learned potential PET-MAD proposed. Each semilocal functional has its own relaxations, and any other method is a single point on those of r²SCAN+rVV10. A film is a bulk cell, strained from its own composition's stress-free polar phase. The nearest checks against measurements follow, for r²SCAN+rVV10. The polarisation by the tetragonal route, against spontaneous ones inferred from Y-doped HfO2 films: 12% off on 3 values (mark 20%). This met our marks. That polarisation, against √3 times the remanent one of (111) HfO2 films with Ce, Y or Zr: 2.1 times as large on 5 values (mark 20%); the changes are 46% off; 2 of 2 go the right way. This missed our marks. A remanent value counts only the part of a film that is polar and switches."], "agreement": {"margin": 0.3, "all methods": {"on_each_pair's_order": {"agree": 1, "disagree": 0}}}}]}